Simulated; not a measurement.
{"formula": "NiSbSe", "space_group": "P2_13", "property": "electron–phonon coupling and superconductivity", "method": {"name": "Harmonic phonons and their coupling to the electrons by linear response in r²SCAN, without spin–orbit coupling, and then the isotropic Eliashberg equations, with an assumed μ* of 0.13, the conventional value (arXiv:cond-mat/9604124), which we take at the phonons' root mean square energy", "program": "dft", "known_error": "In our tests on 39 superconductors it gave 0.3 to 5.5 times the measured transition temperature, and typically 1.3 times, on 20 its λ was typically 1.5 times the value inferred from experiment, and a few metals that hardly superconduct, or don't, got transitions of up to 12 K."}, "notes": ["The mesh of phonons stands for a supercell 12 Å wide. The electrons' smearing of 0.4 eV, with which the phonons were calculated, can hide a weak charge-density wave. For the sums over the Fermi surface, the phonons and their coupling were interpolated onto a much denser mesh.", "A transition temperature of zero means that none was found down to 0.1 K."], "caution": "Some of these results are doubtful; see the notes after them.", "structure": {"cell": {"a": 6.101}, "sites": [["Ni", "4a", 0.2578, 0.2578, 0.2578], ["Sb", "4a", 0.6209, 0.6209, 0.6209], ["Se", "4a", 0.8737, 0.8737, 0.8737]], "relaxed_in": "r²SCAN", "starting_structure": "a measured one from the Crystallography Open Database"}, "values": {"electron_phonon_coupling_lambda": 0.27, "lambda_by_the_element_that_moves": {"Ni": 0.08, "Sb": 0.1, "Se": 0.09}, "three_lowest_branches_share_of_lambda_percent": 11, "most_strongly_coupled_share_of_the_zone_that_gives_half_of_lambda_percent": 46, "superconducting_temperature_K": 0.0, "superconducting_temperature_at_other_mu_star_K": {"0.10": 0, "0.16": 0}, "superconducting_temperature_anisotropic_K": 0.0, "sommerfeld_coefficient_with_phonon_enhancement_mJ_per_K2_per_mol_of_formula_units": 4.9, "states_of_both_spins_at_fermi_level_per_eV_per_atom": 0.55, "plasma_energy_eV": 2.9, "root_mean_square_fermi_speed_1e6_m_per_s": 0.34, "coupling_weighted_logarithmic_mean_phonon_energy_meV": 16, "coupling_weighted_root_mean_square_phonon_energy_meV": 19, "lambda_times_mean_square_phonon_energy_meV2": 94, "phonon_energy_below_which_half_of_lambda_lies_meV": 17, "highest_phonon_energy_meV": 27}, "ground_state": {"method": "r²SCAN", "program": "dft", "energy_above_hull_meV_per_atom": 0, "magnetic_order": "none"}, "notes_on_the_results": {"notes": ["The density of states is averaged over much less than 0.1 eV, and a mean over that range differs from it.", "With an eighth of the points on the mesh for the Fermi surface, λ comes out within 1%. The full mesh's density of states is within 3% of the converged one. The phonons' own mesh wasn't refined."]}, "run_times": {"this_property": ["r²SCAN single point, 2 runs (12 atoms): 8 s (54 k-points) and 23 s (432 k-points) on 4 vCPUs (AMD EPYC).", "r²SCAN relaxation (12 atoms, 250 k-points, 2 steps): 9 s on 16 vCPUs (AMD EPYC).", "r²SCAN DFPT electron–phonon coupling with its ground state, Boltzmann resistivity and Eliashberg equations (12 atoms, 6×6×6 k-mesh, 2×2×2 q-mesh, 14×14×14 fine k- and q-mesh): 9.7 min on 60 vCPUs (Intel Xeon).", "Together these used 9.8 vCPU-hours."]}}